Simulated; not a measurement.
{"formula": "LiZnPO4", "space_group": "Cc", "property": "the electronic and static permittivities, Born charges and optical vibrations at Γ", "method": {"name": "the dielectric response, starting from the crystal as relaxed in LDA", "program": "our DFT code", "run_in": "LDA", "as_run": ["Our DFT code calculated the response to a field and the vibrations at Γ by perturbation theory in LDA, for the relaxed crystal."], "by_quantity": ["birefringence: LDA, of the electrons alone, at long wavelengths; in size", "refractive index: LDA, of the electrons alone, at long wavelengths"], "in_general": "Perturbation theory gives the electronic permittivity and, except in most magnets, the Born charges. Where it can't take the ground state's functional, another stands in. Harmonic vibrations give the ions' part. Against measurements, r²SCAN's electronic permittivity was typically 5% off (HSE06's 2%), at worst 31% high or 66% low, and the top frequency 3%. Across 120 crystals, r²SCAN's static permittivity was typically 4% off below 20, and 21% above. Our DFT code gives the electrons' response and force constants. A repeat uses VASP. Our own scripts take slopes where runs give only forces or Berry phases, impose symmetry and sum rules, find the modes, and apply Gonze and Lee's formulas."}, "notes": ["Our DFT code calculated the response to a field and the vibrations at Γ by perturbation theory in LDA, for the relaxed crystal."], "structure": {"cell": {"a": 17.015, "b": 9.587, "c": 16.834, "beta": 111.18}, "sites": [["Li", "4a", 0, 0.0344, 0], ["Li", "4a", 0.0279, 0.435, 0.4981], ["Li", "4a", 0.0366, 0.3224, 0.7479], ["Li", "4a", 0.0688, 0.2098, 0.2493], ["Li", "4a", 0.2465, 0.2878, 0.9986], ["Li", "4a", 0.2814, 0.1893, 0.4984], ["Li", "4a", 0.2871, 0.0732, 0.7485], ["Li", "4a", 0.318, 0.459, 0.2495], ["Zn", "4a", 0.1209, 0.2115, 0.6234], ["Zn", "4a", 0.1542, 0.3201, 0.1233], ["Zn", "4a", 0.1624, 0.4342, 0.3729], ["Zn", "4a", 0.1888, 0.036, 0.8725], ["Zn", "4a", 0.3715, 0.0377, 0.1227], ["Zn", "4a", 0.4035, 0.427, 0.6238], ["Zn", "4a", 0.4101, 0.313, 0.8727], ["Zn", "4a", 0.4417, 0.2121, 0.3731], ["P", "4a", 0.189, 0.0336, 0.0606], ["P", "4a", 0.2175, 0.4344, 0.5623], ["P", "4a", 0.2211, 0.3149, 0.8098], ["P", "4a", 0.2523, 0.2141, 0.3112], ["P", "4a", 0.4368, 0.2848, 0.0604], ["P", "4a", 0.4692, 0.1848, 0.5624], ["P", "4a", 0.4729, 0.0654, 0.8093], ["P", "4a", 0.5004, 0.4657, 0.3113], ["O", "4a", 0.0139, 0.1923, 0.8247], ["O", "4a", 0.0159, 0.2494, 0.6388], ["O", "4a", 0.0457, 0.4109, 0.0779], ["O", "4a", 0.0527, 0.3467, 0.3258], ["O", "4a", 0.0786, 0.0277, 0.2991], ["O", "4a", 0.1111, 0.0302, 0.5723], ["O", "4a", 0.138, 0.3465, 0.5472], ["O", "4a", 0.1458, 0.4142, 0.792], ["O", "4a", 0.1725, 0.2489, 0.2339], ["O", "4a", 0.1744, 0.1912, 0.0453], ["O", "4a", 0.2016, 0.4747, 0.9823], ["O", "4a", 0.207, 0.0309, 0.4853], ["O", "4a", 0.2059, 0.2157, 0.7339], ["O", "4a", 0.2315, 0.223, 0.8881], ["O", "4a", 0.2357, 0.467, 0.1389], ["O", "4a", 0.2391, 0.2787, 0.3894], ["O", "4a", 0.2636, 0.0559, 0.3252], ["O", "4a", 0.2674, 0.0036, 0.1408], ["O", "4a", 0.2943, 0.339, 0.578], ["O", "4a", 0.3013, 0.402, 0.8266], ["O", "4a", 0.3307, 0.2735, 0.2983], ["O", "4a", 0.3591, 0.2215, 0.0726], ["O", "4a", 0.3894, 0.0967, 0.5459], ["O", "4a", 0.3969, 0.1633, 0.7919], ["O", "4a", 0.421, 0.5014, 0.7333], ["O", "4a", 0.4245, 0.4431, 0.0467], ["O", "4a", 0.4515, 0.2235, 0.9822], ["O", "4a", 0.4568, 0.034, 0.2334], ["O", "4a", 0.4561, 0.2797, 0.4848], ["O", "4a", 0.4856, 0.0253, 0.3888], ["O", "4a", 0.4849, 0.471, 0.8886], ["O", "4a", 0.4856, 0.2807, 0.6401]], "relaxed_in": "LDA", "starting_structure": "a measured one from the Crystallography Open Database"}, "values": {"electronic_permittivity": 2.74, "static_permittivity": 5.8, "refractive_index": 1.656, "birefringence": 0.013, "lowest_optical_vibration_at_Γ_in_cm⁻¹": 47, "highest_vibration_at_Γ_without_the_longitudinal_shift_in_cm⁻¹": 1129, "highest_vibration_at_Γ_with_the_longitudinal_shift_in_cm⁻¹": 1141}, "notes_on_the_results": {"notes": ["Electronic permittivity ε∞, with the ions held: 2.74 along b, and from 2.72 to 2.77 in the plane of a and c, with a mean of 2.74. Well below the gap and above the vibrations, the mean gives a refractive index of 1.656, and the birefringence is 0.013.", "Born charges in e, as means over directions, with their range over an element's sites: Li +1.05 to +1.06, Zn +2.06 to +2.09, P +3.32 to +3.35, O −1.64 to −1.58.", "Static permittivity, with the ions free and the cell held: 5.81 along b, and from 5.46 to 5.98 in the plane of a and c, with a mean of 5.75. Of the 3.01 that the ions add to the mean, 0.15 comes from the vibration at 208 cm⁻¹ (kinetic energy 50% O and 38% Zn). The lowest vibration that adds 0.1 or more is at 163 cm⁻¹ (67% O and 22% Zn), and adds 0.12. The polar vibrations' mean frequency, weighted by what each adds and taken over inverse squares, is 240 cm⁻¹. That leaves out those under 94 cm⁻¹, which together add only 0.10.", "Optical vibrations at Γ, without the longitudinal shift, run from 47 to 1129 cm⁻¹, and number 333. The lowest one's kinetic energy is 43% Zn, 36% O and 18% P, and the highest one's 57% O and 42% P. With the field that a long polar wave brings, the highest frequency in any direction is 1141 cm⁻¹."]}, "run_times": {"this_calculation": ["Our DFT code, LDA DFPT Γ-point phonons, permittivity and Born charges with their ground state (112 atoms, 15 k-points, further k-points of its own for the field's response): 45 min on 16 vCPUs (AMD EPYC)."]}}